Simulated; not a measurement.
{"formula": "Ba2Sn3Sb", "space_group": "Fmmm", "property": "Mössbauer parameters", "of": {"nucleus": "121Sb"}, "method": {"name": "r²SCAN", "program": "dft", "known_error": "In our tests its isomer shifts missed 16 measured ones by 0.5 mm/s on average, and its quadrupole couplings missed 83 measured ones of various elements, three of them Sb's, by 10% in the median."}, "notes": ["The parameters are for atoms at rest. Velocities are for the γ ray of 37.13 keV. The coupling is eQVzz, for the ground level's tabulated quadrupole moment Q of −543 mb (Stone, IAEA, INDC(NDS)-0833, 2021).", "The isomer shift is against InSb, from the density at the nucleus by a straight line that is fitted to the measured shifts of 16 sites. In our tests that line put InSb itself at +0.47 mm/s, and not at zero. How well it ranks similar crystals hasn't been tested.", "Spin–orbit coupling is left out, which can move the gradients at and beside Sn and Sb. In our tests it moved some heavy elements' by next to nothing, and Bi's in Bi₂Se₃ by over half.", "The remaining notes are on the crystal's structure and ground state.", "r²SCAN puts grey tin, the reference for Sn, about 0.1 eV per atom too far below white tin, the metal (against the real difference in Mehl et al., arXiv:2010.07168). So a metal's formation energy can be about 0.1 eV too high for each Sn atom, as our fit to measured intermetallics also finds, with a wide scatter. That changes its energy above the hull only where elemental Sn is a competing phase."], "structure": {"cell": {"a": 9.741, "b": 10.172, "c": 17.798}, "sites": [["Ba", "8f", 0.25, 0.25, 0.25], ["Ba", "8g", 0.2434, 0, 0], ["Sn", "8i", 0, 0, 0.3355], ["Sn", "16m", 0, 0.2464, 0.4175], ["Sb", "8i", 0, 0, 0.168]], "relaxed_in": "r²SCAN", "starting_structure": "a calculated one from the Alexandria database"}, "values": {"sites": {"Sb": {"isomer_shift_mm_per_s": -1.85, "quadrupole_coupling_mm_per_s": 11.01, "Vzz_1e21_V_per_m2": -25.1, "asymmetry": 0.05, "Vzz_axis": "along a"}}}, "ground_state": {"method": "r²SCAN", "program": "dft", "energy_above_hull_meV_per_atom": 111, "magnetic_order": "none"}, "notes_on_the_results": {"notes": ["By Löwdin's projections, Sb's valence shell holds 1.67 s and 3.42 p electrons, of which the p orbital along the axis of Vzz holds 1.35 electrons, and the two across it 1.04 each on average. These counts move charge from anions to cations, so they compare only between sites with like neighbours, and to about 0.03 electron. In our tests such counts followed large changes of a gradient, but not always those of about 10%. In a few test crystals an s electron was worth about −19 mm/s of shift, and a p electron +1."]}, "run_times": {"this_property": ["r²SCAN single point with electric field gradients, 2 runs (12 atoms): 19 s (200 k-points) and 32 s (512 k-points) on 16 vCPUs (Intel Xeon).", "r²SCAN single point (12 atoms, 200 k-points): 19 s on 16 vCPUs (Intel Xeon).", "Together these used 19 vCPU-minutes."]}}